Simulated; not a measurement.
{"fragment": "AlHF2", "formula": "AlHF2", "face": "Ni₂Al₃(10-11)", "about": "Part of a network of reactions for the thermal atomic layer deposition of Ni2Al3 on itself. The slab was cut from the crystal at rev-vdW-DF2's lattice (a = 4.023, c = 4.895 Å), and is 8.5 Å thick, with its lowest 56% of atoms held and Al outermost. In rev-vdW-DF2 it had the lowest surface energy of 27 endings of 9 low-index faces that aren't polar, each in its smallest cell, at chemical potentials midway between those of the film's equilibria with its two neighbouring solids. In rev-vdW-DF2's tests of this slab with Cl, CO and an adatom, a finer k-mesh than the energies' moved an energy of adsorption by up to 0.01 eV (0.9%), a wider cell (where the site was the same) by 0.01 eV (0.9%), and more held layers by 0.04 eV (2.9%), where the percentages are of those energies' mean size.", "method": "Plane-wave PAW DFT. rev-vdW-DF2 made the structures and vibrations, from starts that learned potentials proposed, and r²SCAN+rVV10, optB88-vdW and RPBE are single points on those structures. optB88-vdW is close kin to rev-vdW-DF2, so their agreement shows little, and RPBE has no dispersion, so it binds large fragments too weakly. A star marks what is adsorbed. Each fragment is alone in its cell on a clean face, where a film that grows is crowded and rough. Energies are electronic, with no zero-point energy unless they say so. The slab is Al60Ni30, with its lowest 50 atoms held, in a cell of 1.21 nm² by 25 Å, with a dipole correction. Its k-mesh is 2×2 shifted for structures and 3×3 for energies, which are extrapolated from a Gaussian smearing of 0.2 eV. Each energy had a search for lower electronic states. rev-vdW-DF2's also tested for a magnet, and the other methods have spin only where it found one. Free molecules and solids were relaxed in rev-vdW-DF2 too, in cells and meshes of their own, and each method has one cutoff for them and the slab. Atoms count as bonded within 1.22 times the sum of their covalent radii plus 0.1 Å, and hollows of different stacking aren't told apart. Wavenumbers are with the slab held still, so by the reduced mass the stretch of a bond to one of its atoms is too low, by up to about half where that atom is much the lighter.", "search": "The learned potential PET-MAD relaxed 112 starts, which were made by docking it at random sites. It then tried 64 changes to the lowest. Another learned potential relaxed 144 more starts. DFT relaxed 5 of the proposed structures.", "known_errors": ["Against 9 binding energies of H, O and small molecules on Ru, Rh and Ir, derived from measurements, the mean absolute error was 0.33 eV (29% of the mean size) in rev-vdW-DF2, 0.49 (43%) in r²SCAN+rVV10, 0.33 (29%) in optB88-vdW and 0.29 (25%) in RPBE. In rev-vdW-DF2, all of them were too strong. RPBE's error is mostly that of NH₃ and two alkanes, which it binds too weakly or not at all. In rev-vdW-DF2, 7 differences between them of over 0.2 eV (0.61 on average) were 25% off, and 100% had the right sign. So rev-vdW-DF2 missed our pass mark (0.2 eV and 25%, with differences under 50% off and 85% right in sign). Trends between faces are barely tested. No measured case had a halogen, a precursor or a large ligand, or was on Mo or a compound.", "In all 26 whole reactions that were checked against tabulated enthalpies (of metal halides, carbonyls and RuO₄), all four methods put the way from the gaseous precursor to the film too far uphill, by a mean 1.6 to 1.9 eV a molecule (47% to 57% of the mean size). Their spread doesn't show this error, and how it's shared among the steps is unknown.", "A random 75 early fragments were searched again, about three times as hard and from another seed. In rev-vdW-DF2 that found a state over 0.1 eV lower (3% of a mean formation energy) in 6 of them, by at most 0.8 eV. The larger ones among them had had about 50 to 65 starts on PET-MAD, where later ones have 112."], "first_starts_that_became_something_else_on_PET-MAD": {"AlF2* + H*": 20, "AlHF* + F*": 2}, "adsorption_energy_eV": {"reaction": "AlHF2(g) → AlHF2*", "rev-vdW-DF2": -2.34, "r²SCAN+rVV10": -2.6, "optB88-vdW": -2.43, "RPBE": -1.82, "range": "0.78 eV, 34% of their mean size (0.26 eV without RPBE)", "signs": "agree"}, "formation_energy_eV": {"reaction": "Al(solid) + 2 HF(g) → AlHF2* + 0.5 H2(g)", "rev-vdW-DF2": -4.54, "r²SCAN+rVV10": -4.77, "optB88-vdW": -4.92, "RPBE": -3.9, "range": "1.02 eV, 23% of their mean size (0.38 eV without RPBE)", "signs": "agree"}, "desorption": {"about": "Whole, by detailed balance with an ideal gas, assuming that every collision sticks with no barrier, on 15 sites a nm². It may react sooner. The adsorbate's atoms vibrate harmonically on a rigid slab, with imaginary modes and those under 50 cm⁻¹ raised to that, which understates the entropy of what is loosely bound.", "°C": [200, 300, 400], "rev-vdW-DF2_zero_point_change_on_adsorbing_eV": 0.02, "free_energy_of_adsorption_at_10_Pa_eV": {"rev-vdW-DF2": [-1.02, -0.76, -0.5], "r²SCAN+rVV10": [-1.29, -1.02, -0.76], "optB88-vdW": [-1.12, -0.85, -0.59], "RPBE": [-0.51, -0.24, 0.02]}, "log10_rate_constant_per_s": {"rev-vdW-DF2": [-6.9, -2.7, 0.2], "r²SCAN+rVV10": [-9.7, -5.0, -1.8], "optB88-vdW": [-7.9, -3.6, -0.5], "RPBE": [-1.4, 1.8, 4.1], "range": [8.3, 6.8, 5.9], "range_without_RPBE": [2.8, 2.3, 2.0]}}, "in_rev-vdW-DF2": {"bonded": "Al to 3 Al; F to 1 Al (×2)", "bonds_to_the_slab_Å": {"Al1–Al(s)": [2.54, 3.17, 3.17], "F2–Al(s)": [1.88], "F3–Al(s)": [1.88]}, "own_bonds_Å": {"Al1–F2": 1.87, "Al1–F3": 1.87, "Al1–H4": 1.59}, "bader_charge_e": "not given, as its basins were doubtful", "work_function_eV": {"clean": 3.87, "with_it": 4.26}, "largest_move_of_a_slab_atom_Å": 0.3, "wavenumbers_cm-1": "117 125 151 177 261 301 314 395 426 569 592 1873", "poses_and_their_eV_above_it_on_the_structures_mesh": [["Al to 3 Al; F to 1 Al (×2)", 0.0], ["Al to 3 Al; F to 1 Al; H to 1 Al", 0.11], ["Al to 4 Al; F to 1 Al (×2)", 0.36], ["Al to 4 Al; F to 1 Al; H to 1 Al", 0.38], ["Al to 4 Al and 1 Ni; F to 1 Al (×2); H to 1 Al", 0.46]], "structure_Å": "Al1 0.00 0.00 2.35; F2 -1.83 -0.13 1.99; F3 0.76 -1.67 1.99; H4 0.08 0.14 3.93; Al(s) -2.30 -0.07 0.17; Al(s) 1.03 -2.06 0.17; Al(s) 0.58 0.98 0.09"}, "run_times": ["a search for a fragment's poses with the learned potential PET-MAD (94 atoms): 615 s on 16 vCPUs (AMD EPYC).", "relaxations with a learned potential, and not DFT (94 atoms): 22 s on one shared H100.", "rev-vdW-DF2 relaxation of a slab, 6 runs (90 to 94 atoms): 31 to 177 s each on 16 vCPUs (AMD EPYC, Intel Xeon).", "rev-vdW-DF2 single point on a slab, with a search for lower electronic states, 3 runs (90 to 94 atoms): 43 to 761 s each on 16 vCPUs (Intel Xeon).", "r²SCAN+rVV10 single point on a slab, with a search for lower electronic states, 2 runs (90 to 94 atoms): 116 to 135 s each on 16 vCPUs (AMD EPYC).", "optB88-vdW single point on a slab, with a search for lower electronic states, 2 runs (90 to 94 atoms): 32 to 37 s each on 16 vCPUs (AMD EPYC).", "RPBE single point on a slab, with a search for lower electronic states, 2 runs (90 to 94 atoms): 39 to 42 s each on 16 vCPUs (AMD EPYC).", "rev-vdW-DF2 force constants of an adsorbate by finite differences in the DFT code (94 atoms): 279 s on 16 vCPUs (AMD EPYC)."]}